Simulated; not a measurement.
{"formula": "ZrTi2Co9", "space_group": "R-3m", "property": "magnetic moments under pressure", "method": {"name": "r²SCAN, from cells of slightly less and more volume with the shape and atoms relaxed, at 0 K", "program": "dft", "known_error": "In our tests of r²SCAN on three strongly magnetic metals, the net moment's fall with pressure was within 12% of the measured one in two of them, but three times too small in YFe₂, and in 29 crystals whose d ln m/d ln V was 1 or more, another meta-GGA found no magnetic order in half, and typically differed by a factor of two in the rest."}, "notes": ["The remaining notes are on the crystal's structure and ground state.", "r²SCAN puts the magnetic metals Cr, Fe and Co too low in energy beside many of their compounds, so one that has been made can seem unstable, most of all where that element is among its competing phases.", "r²SCAN can give a metal moments that are too large, or that the real one lacks, and can choose the wrong order."], "caution": "Some of these results are doubtful; see the notes after them.", "values": {"log_moment_slope_with_log_volume": 1.32, "hydrostatic_bulk_modulus_GPa": 176}, "structure": {"cell": {"a": 4.754, "c": 23.136}, "sites": [["Zr", "3a", 0, 0, 0], ["Ti", "6c", 0, 0, 0.1419], ["Co", "3b", 0, 0, 0.5], ["Co", "6c", 0, 0, 0.3353], ["Co", "18h", 0.1634, 0.8366, 0.2478]], "relaxed_in": "r²SCAN", "starting_structure": "a calculated one from the Alexandria database"}, "ground_state": {"method": "r²SCAN", "program": "dft", "energy_above_hull_meV_per_atom": 50, "magnetic_order": "ferrimagnetic"}, "notes_on_the_results": {"notes": ["With 2% less and more volume (steps of 0.02 in ln V), and the shape and atoms relaxed, in the same magnetic order, the pressure changes by +3.70 and −3.35 GPa, which is a bulk modulus of 176 GPa. Each 1% of volume changes a by 0.35% and c by 0.31%.", "The integral of the spin density's size, which is 1.58 μB per atom, changes by −2.67% when squeezed and by +2.60% when stretched, so d ln m/d ln V is 1.32. The net moment changes by −0.209 and +0.215 μB per formula unit.", "Its elastic constants didn't settle whether the structure is mechanically stable, and these results are for it with its symmetry kept.", "The remaining notes are on the crystal's structure and ground state.", "Learned potentials relaxed some other structures of this formula and put them higher, and DFT didn't calculate them, so one may still be lower."]}, "run_times": {"this_property": ["r²SCAN relaxation in a fixed cell, 7 runs (12 atoms, 784 k-points, spin-polarised): from 24 s (3 steps) to 98 s (4 steps) on 16 vCPUs, summing to 5.7 min."]}}